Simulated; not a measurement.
{"formula": "Bi4In2S9", "space_group": "P-3c1", "property": "point defect", "of": {"defect": "Bi vacancy", "site": ["Bi", "4d", "1/3", "2/3", 0.02]}, "method": {"name": "HSE06 supercell at one k-point, with the atoms held where r²SCAN+rVV10 left them after a search in PBEsol, and corrected for its size", "program": "VASP 6.6.1, with our DFT code for the band gap and the permittivities, and pydefect 0.10.1 for the correction"}, "notes": ["Charges from +1 to −3 were calculated, in a supercell of 90 atoms whose images lie 11.9 Å apart. There, at one mean-value k-point, away from Γ, VASP relaxed 27 defect structures with PBEsol, and then, with r²SCAN+rVV10, the best at each charge that the defect held. A relaxation stops, often at its first step in the second functional, once it is predicted to gain under 4 meV more in the first or 8 meV in the second, and that gain is counted. One that runs out of steps may have up to 50 meV left. The size correction (after Kumagai and Oba) uses a static permittivity of 36 to 42 by axis. Of two sites it is on the one that is lowest at a charge of −3, by 0.42 eV in PBEsol. Its other charges were started only there, and on another site its levels may differ.", "At a charge of −1 or above, the vacancy's holes can bond the anions around it in many ways. So further starting structures brought those anions together, or moved one towards the empty site. The most promising new structures, if any, were also relaxed in r²SCAN+rVV10, and count where it finds them clearly lower. A still lower one isn't ruled out.", "Only the nearest neighbours are listed, so longer bonds may be left out.", "The remaining notes are on the crystal's structure and ground state.", "The ground state's band edges weren't searched for again with spin–orbit coupling, so its gap with that may be too wide. The ground state's two gaps alone don't show whether spin–orbit coupling has inverted the bands.", "Without spin–orbit coupling, the gap in r²SCAN+rVV10 of a compound of Pb, Bi or Po can be far wider than the real one, as it is in PbTe and Bi₂Te₃.", "With spin–orbit coupling a gap in r²SCAN+rVV10 is usually too narrow, unless the bands are inverted, so it needn't be nearer the real one than the gap without."], "caution": "Some of these results are doubtful; see the notes after them.", "values": {"host_band_gap_eV": 1.26, "stable_charges": [1, -1, -3], "further_charges_may_be_stable": true, "transition_levels": [{"charges": "+1/-1", "above_valence_band_eV": 0.44, "below_conduction_band_eV": 0.82}, {"charges": "-1/-3", "above_valence_band_eV": 0.44, "below_conduction_band_eV": 0.82}]}, "structure": {"cell": {"a": 6.896, "c": 18.559}, "sites": [["Bi", "4d", "1/3", "2/3", 0.02], ["Bi", "4d", "1/3", "2/3", 0.3137], ["In", "4c", 0, 0, 0.1509], ["S", "6f", 0.2833, 0, 0.25], ["S", "12g", 0.0316, 0.348, 0.9142]], "relaxed_in": "r²SCAN+rVV10", "starting_structure": "a calculated one from the Alexandria database"}, "ground_state": {"method": "r²SCAN+rVV10", "program": "our DFT code", "energy_above_hull_meV_per_atom": 69, "magnetic_order": "none"}, "notes_on_the_results": {"notes": ["VASP then ran HSE06 on three of the defect's structures and on the perfect cell, with the atoms held. Those are the states that were stable in r²SCAN or might become so, and the hybrid hasn't tested any other charge. The valence-band top is the perfect cell's highest level, moved by r²SCAN's step from its k-point to the true top, and the gap of 1.3 eV is HSE06's by our DFT code. These values leave out spin–orbit coupling, which narrows the ground state's gap by 0.34 eV.", "As the Fermi level rises through the gap, the defect's charge goes from +1 to −1, then −3. (+1/−1) lies 0.44 eV above the valence-band top and 0.82 eV below the conduction-band bottom. It takes more than one electron at once (negative U), and there the charge 0 lies 0.43 eV higher by a hydrogen-like estimate. (−1/−3) lies 0.44 eV above the valence-band top and 0.82 eV below the conduction-band bottom. It takes more than one electron at once (negative U), and there the charge −2 lies 0.38 eV higher by a hydrogen-like estimate.", "Counting from the valence-band top, the study from r²SCAN+rVV10's energies, in the same gap, has (+1/−1) at 0.30 eV; (−1/−3) at 0.35 eV.", "At a charge of −3, its 6 nearest S (at first 2.75 to 2.90 Å away) move about 0.1 Å inwards. At a charge of −1, one S atom nearby moves 1.0 Å, and then has 1 S at 2.06 Å, while one other S atom moves 0.9 Å. At a charge of +1, one S atom nearby moves 2.8 Å, into the empty site, and then has 2 S at 2.03 to 2.13 Å.", "The study in r²SCAN has these doubts, which the hybrid hasn't tested. With the Fermi level at the valence-band top, In on Bi's site and a distant vacancy of In together cost 1.2 eV less, so there this vacancy may turn into such a pair."], "on_the_method": {"known_error": "This sort of defect wasn't checked systematically, but donors' levels deeper than 0.1 eV were 0.3 eV from measured ones on average, and anion vacancies' 0.5 eV."}}, "run_times": {"this_property": ["Our DFT code, r²SCAN single point (30 atoms, 36 k-points): 43 s on 4 vCPUs (Intel Xeon Platinum 8259CL).", "Our DFT code, r²SCAN single point (30 atoms, 72 k-points): 13 s on 16 vCPUs (AMD EPYC).", "Our DFT code, r²SCAN single point with band energies, 2 runs (30 atoms, 36 k-points): 11 s (bands at 4 k-points) and 26 s (bands at 48 k-points) on 16 vCPUs (AMD EPYC).", "Our DFT code, HSE06 single point (30 atoms, 36 k-points): 3.1 min on 32 vCPUs (AMD EPYC).", "Our DFT code, r²SCAN single point with band energies (30 atoms, 36 k-points, bands at 4 k-points): 18 s on 4 vCPUs (AMD EPYC 9R45).", "Our DFT code, r²SCAN DFPT Γ-point phonons, permittivity and Born charges with their ground state (30 atoms, 36 k-points, further k-points of its own for the field's response): 11 s on one H100 GPU.", "pydefect, finite-size charge corrections, 37 runs: 2 to 5 s each on 4 vCPUs, summing to 1.7 min.", "Its runs, timed or not, include those on the perfect crystal, and the semilocal search for the defect's structures."]}}